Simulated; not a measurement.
{"formula": "Ni5GaSe8", "space_group": "F-43m", "property": "orbital make-up of the electronic states", "method": {"name": "r²SCAN, with Löwdin's projections of the states", "program": "our DFT code", "known_error": "In our tests on 61 crystals, our DFT code and VASP agreed within 0.05 eV on a centre and 1 point on a share nine times in ten, but another choice of orbitals often changes a share by 10 to 60% of itself, and typically moves a centre by 0.1 eV, or by 0.3 for an early metal's d and 0.7 for a metal's p."}, "notes": ["Our DFT code projects the states on free atoms' orbitals, made orthogonal by Löwdin's method, and our own script averages over energy, so counts and shares are approximate.", "A shell's centre is the mean energy of the middle 80% of its filled states, over all its element's atoms, and its marks are the means around their 10% and 90% points. Its count includes its share of the bonds, so a formally empty shell has one too.", "Energies are from the Fermi level, and states are counted down to −12 eV, or −17 for Ga 4s, Ga 4p and Se 4p. A shell may have gaps between its marks, so its centre is a mean and needn't be a level. Weight in a distant band can pull a mark far out, and the centre too.", "Densities of states are of both spins, and are converged to about 5%, except beside narrow peaks and in dips. Those at the Fermi level are averaged over about 0.1 eV, so beside a steep edge they take in its tail.", "The rest of the states lies in shells that aren't named, such as most elements' outer s, or in no orbital, as between the atoms. Most metals' empty p shells aren't projected on, so their neighbours' counts and shares take in part of that weight.", "These states are calculated without spin–orbit coupling, which would split Se 4p.", "The remaining notes are on the crystal's structure and ground state.", "Without a U, r²SCAN can turn an insulating sulfide or selenide with moments into a metal, as r²SCAN did GaV₄S₈ in our tests, though most such metals had no gap in HSE06 either.", "r²SCAN can give a metal moments that are too large, or that the real one lacks, and can choose the wrong order."], "structure": {"cell": {"a": 10.176}, "sites": [["Ni", "4a", 0, 0, 0], ["Ni", "16e", 0.6275, 0.6275, 0.6275], ["Ga", "4c", 0.25, 0.25, 0.25], ["Se", "16e", 0.3867, 0.3867, 0.3867], ["Se", "16e", 0.8668, 0.8668, 0.8668]], "relaxed_in": "r²SCAN", "starting_structure": "a calculated one from the Alexandria database"}, "values": {"filled_shells": {"Ni 3d": {"electrons_per_atom": 8.6, "centre_eV": -2.6, "lower_mark_eV": -4.5, "upper_mark_eV": -1.2}, "Ga 4s": {"electrons_per_atom": 1.1, "centre_eV": -8.04, "lower_mark_eV": -14.3, "upper_mark_eV": -3.4}, "Ga 4p": {"electrons_per_atom": 1.8, "centre_eV": null, "lower_mark_eV": null, "upper_mark_eV": -1.6}, "Se 4p": {"electrons_per_atom": 4.5, "centre_eV": -3.68, "lower_mark_eV": -6.1, "upper_mark_eV": -1.0}}, "states_at_the_fermi_level_per_eV_per_atom": 0.35, "mean_states_per_eV_per_atom_in_ranges_from_the_fermi_level": {"−1.5 to 0 eV": 0.61, "−0.3 to 0 eV": 0.37, "0 to 0.3 eV": 0.34, "0 to 1.5 eV": 0.54}, "shares_at_the_fermi_level_percent": {"Se 4p": 53, "Ni 3d": 42, "Ga 4p": 1, "the rest": 5}, "states_at_the_fermi_level_per_eV_per_atom_of_its_element": {"Ni 3d": 0.41, "Ga 4s": 0.009, "Ga 4p": 0.031, "Se 4p": 0.32}}, "ground_state": {"method": "r²SCAN", "program": "our DFT code", "energy_above_hull_meV_per_atom": 36, "magnetic_order": "ferrimagnetic"}, "notes_on_the_results": {"notes": ["Part of Ga 4p lies far down, among the s bands, which pull its lower mark down to −14.0 eV, and can pull its centre too, which comes out at −6.59 eV, so neither is given as a value.", "Within 1.5 eV of the Fermi level the density of states, per eV and atom and averaged over about 0.1 eV, is highest (0.98) at −1.20 eV. Within 1.5 eV of the Fermi level it is lowest (0.32) at +0.15 eV."]}, "run_times": {"this_property": ["Our DFT code, r²SCAN single point with density of states (14 atoms, 6×6×6 k-mesh, 11×11×11 k-mesh for the density of states, spin-polarised): 78 s on 16 vCPUs (Intel Xeon)."]}}